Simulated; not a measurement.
{"formula": "CaAg2Al2", "space_group": "P4/nmm", "property": "orbital make-up of the electronic states", "method": {"name": "r²SCAN, with Löwdin's projections of the states", "program": "our DFT code", "known_error": "In our tests on 61 crystals, our DFT code and VASP agreed within 0.05 eV on a centre and 1 point on a share nine times in ten, but another choice of orbitals often changes a share by 10 to 60% of itself, and typically moves a centre by 0.1 eV, or by 0.3 for an early metal's d and 0.7 for a metal's p."}, "notes": ["Our DFT code projects the states on free atoms' orbitals, made orthogonal by Löwdin's method, and our own script averages over energy, so counts and shares are approximate.", "A shell's centre is the mean energy of the middle 80% of its filled states, over all its element's atoms, and its marks are the means around their 10% and 90% points. Its count includes its share of the bonds, so a formally empty shell has one too.", "Energies are from the Fermi level, and states are counted down to −12 eV, or −17 for Al 3p. A shell may have gaps between its marks, so its centre is a mean and needn't be a level. Weight in a distant band can pull a mark far out, and the centre too.", "Densities of states are of both spins, and are converged to about 5%, except beside narrow peaks and in dips. Those at the Fermi level are averaged over about 0.1 eV, so beside a steep edge they take in its tail.", "The rest of the states lies in shells that aren't named, such as most elements' outer s, or in no orbital, as between the atoms. Most metals' empty p shells aren't projected on, so their neighbours' counts and shares take in part of that weight.", "The empty d shell of Ca is projected on for the shares, and not for the counts.", "The d shell of Ca is wide enough to take in part of the neighbours' states, so its weight at the Fermi level can be too high."], "structure": {"origin_choice": 2, "cell": {"a": 4.328, "c": 11.015}, "sites": [["Ca", "2c", 0.25, 0.25, 0.2514], ["Ag", "2a", 0.75, 0.25, 0], ["Ag", "2c", 0.25, 0.25, 0.6361], ["Al", "2b", 0.75, 0.25, 0.5], ["Al", "2c", 0.25, 0.25, 0.8677]], "relaxed_in": "r²SCAN", "starting_structure": "a calculated one from the Alexandria database"}, "values": {"filled_shells": {"Ag 4d": {"electrons_per_atom": 9.8, "centre_eV": -5.6, "lower_mark_eV": -6.4, "upper_mark_eV": -4.7}, "Al 3p": {"electrons_per_atom": 2.6, "centre_eV": -2.57, "lower_mark_eV": -6.3, "upper_mark_eV": -0.3}}, "states_at_the_fermi_level_per_eV_per_atom": 0.44, "mean_states_per_eV_per_atom_in_ranges_from_the_fermi_level": {"−1.5 to 0 eV": 0.43, "−0.3 to 0 eV": 0.46, "0 to 0.3 eV": 0.44, "0 to 1.5 eV": 0.36}, "shares_at_the_fermi_level_percent": {"Al 3p": 56, "Ca 3d": 21, "Ag 4d": 6, "the rest": 16}, "states_at_the_fermi_level_per_eV_per_atom_of_its_element": {"Ca 3d": 0.47, "Ag 4d": 0.067, "Al 3p": 0.63}}, "ground_state": {"method": "r²SCAN", "program": "our DFT code", "energy_above_hull_meV_per_atom": 53, "magnetic_order": "none"}, "notes_on_the_results": {"notes": ["Within 1.5 eV of the Fermi level the density of states, per eV and atom and averaged over about 0.1 eV, is highest (0.52) at −0.40 eV. Within 1.5 eV of the Fermi level it is lowest (0.29) at +1.30 eV."]}, "run_times": {"this_property": ["Our DFT code, r²SCAN single point with density of states, 2 runs (10 atoms, 256 k-points, 1,350-point k-mesh for the density of states): 13 to 14 s each on 16 vCPUs (AMD EPYC).", "Of these, the runs added for the analysis of the shells (methods run: r²SCAN) used 3.5 vCPU-minutes.", "Of these, the runs added for the analysis of the Fermi level (methods run: r²SCAN) used 3.7 vCPU-minutes.", "A calculation may also rest on runs that weren't added for it."]}}